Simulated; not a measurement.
{"fragment": "F", "formula": "F", "covered_by": "F*, 4 in the cell, or 3.6 a nm²", "face": "Mo(110)", "about": "Part of a network of reactions for the thermal atomic layer deposition of Mo on itself. The slab was cut from the crystal at rev-vdW-DF2's lattice (a = 3.149 Å), and is 6.7 Å thick, with its lowest 50% of atoms held. In rev-vdW-DF2's tests of this slab with Cl, CO and an adatom, a finer k-mesh than the energies' moved an energy of adsorption by up to 0.03 eV (1.5%), a wider cell (where the site was the same) by 0.02 eV (0.8%), and more held layers by 0.02 eV (0.9%), where the percentages are of those energies' mean size. ", "method": "Plane-wave PAW DFT in our DFT code. rev-vdW-DF2 made the structures and vibrations, from starts that learned potentials proposed, and r²SCAN+rVV10, optB88-vdW and RPBE are single points on those structures. optB88-vdW is close kin to rev-vdW-DF2, so their agreement shows little. RPBE has no dispersion, so it binds large fragments too weakly, to the slab and to each other. A star marks what is adsorbed. Energies are electronic, with no zero-point energy unless they say so. PET-MAD ran with D3 dispersion. The slab is Mo64, with its lowest 32 atoms held, in a cell of 1.12 nm² by 22.5 Å, with a dipole correction. Its k-mesh is 2×2 shifted for structures and 3×3 for energies, which are extrapolated from a Gaussian smearing of 0.2 eV. Each energy had a search for lower electronic states. rev-vdW-DF2's also tested for a magnet, and the other methods have spin only where it found one. In a bond or a structure the slab's atoms are marked (s) and the layer's (l), and z is from the slab's highest atom under the layer alone. Atoms count as bonded within 1.22 times the sum of their covalent radii plus 0.1 Å, and hollows of different stacking aren't told apart. Wavenumbers are with the slab held still, so by the reduced mass the stretch of a bond to one of its atoms is too low, by up to about half where that atom is much the lighter. The layer is held still too, so the stretch of a heavy atom's bond to one of its light atoms can be several times too low. The layer's copies are spectators, and whatever the equation names is added to them. Every structure has that same count, which stay whole on the slab but are arranged anew, and its energy is taken against the layer alone, as its own search arranged it, which needn't be the lowest way. What is added can squeeze the spectators into the rest of a small cell, which can cost more than on a wide face at this coverage. Only a metal atom that is added, bare or in a complex, may bond to spectators, and not if one of its ligands is their like. Any other bond to one counts as another species, and so as another step. Whether such a layer would form, or last at a process's temperature, isn't tested here.", "the_layer_alone_in_rev-vdW-DF2": {"copies_by_their_bonds": {"F to 3 Mo": 4}}, "known_errors": ["Against 9 binding energies of H, O and small molecules on Ru, Rh and Ir, derived from measurements, the mean absolute error was 0.33 eV (29% of the mean size) in rev-vdW-DF2, 0.49 (43%) in r²SCAN+rVV10, 0.33 (29%) in optB88-vdW and 0.29 (25%) in RPBE. In rev-vdW-DF2, all of them were too strong. RPBE's error is mostly that of NH₃ and two alkanes, which it binds too weakly or not at all. In rev-vdW-DF2, 7 differences between them of over 0.2 eV (0.61 on average) were 25% off, and 100% had the right sign. So rev-vdW-DF2 missed our pass mark (0.2 eV and 25%, with differences under 50% off and 85% right in sign). Trends between faces are barely tested. No measured case had a halogen, a precursor or a large ligand, or was on Mo or a compound.", "That check is of clean faces. Among spectators only two values were checked, water's binding among O on Ru and CO's barrier to burning among O on Rh (with 0.44 of a layer, against the measured 0.5), and the mean absolute error was 0.18 eV (20% of the mean size) in rev-vdW-DF2, 0.33 (37%) in r²SCAN+rVV10, 0.18 (21%) in optB88-vdW and 0.27 (30%) in RPBE. These are too few for a pass.", "A lower arrangement may exist. A fragment that is no step's reactant has seldom had such a start.", "Of 161 random states and tops on covered faces, a search twice as long from another seed found one lower by over 0.1 eV for 29 (18%), by 1.12 eV at most, and only a higher one for 25. It found one for 1 of the 2 that had none.", "In 14 random cases with no spin in the narrower cells, VASP's r²SCAN+rVV10 gave the saddles' heights over their two ends within 0.008 eV of this program's on average (1.0% of their mean size), and 0.04 eV at worst."], "search": "The learned potential PET-MAD relaxed 56 starts, and then 32 changes to the lowest. Another learned potential relaxed the lowest again. DFT relaxed 5 of the proposed structures.", "reaction": "F(g) → F*", "its_energy_eV": {"covered": {"rev-vdW-DF2": -5.27, "r²SCAN+rVV10": -5.18, "optB88-vdW": -5.28, "RPBE": -4.77, "range": "0.51 eV, 10% of their mean size (0.10 eV without RPBE)", "signs": "agree"}, "clean": {"rev-vdW-DF2": -5.18, "r²SCAN+rVV10": -5.14, "optB88-vdW": -5.18, "RPBE": -4.61}}, "rise_from_the_clean_face_eV": {"rev-vdW-DF2": -0.09, "r²SCAN+rVV10": -0.04, "optB88-vdW": -0.1, "RPBE": -0.15, "range": "0.11 eV, of values near zero (0.06 eV without RPBE)", "signs": "agree"}, "in_rev-vdW-DF2": {"bonded": "F to 2 Mo", "bonded_on_the_clean_face": "F to 3 Mo", "bonds_to_the_slab_Å": {"F1–Mo(s)": [2.11, 2.11]}, "bader_charge_e": -0.7, "work_function_eV": {"the_layer_alone": 4.9, "with_it": 5.12}, "wavenumbers_cm-1": "124 258 397", "to_the_nearest_spectators_Å": ["F1–F(l) 2.99", "F1–F(l) 2.99", "F1–F(l) 4.83"], "structure_Å": "F1 0.00 0.00 1.57; Mo(s) -1.44 0.16 0.03; Mo(s) 1.44 -0.16 0.03; F(l) -1.76 -2.42 1.59; F(l) 1.76 2.42 1.59; F(l) -3.41 3.42 1.46"}, "run_times": ["a search for a fragment's layers with the learned potential PET-MAD (90 atoms): 5,253 s on 16 vCPUs (AMD EPYC).", "anneals by molecular dynamics, and relaxations with a learned potential, and not DFT (68 atoms): 145 s on one shared H100.", "relaxations with a learned potential, and not DFT, 2 runs (68 to 69 atoms): 1 to 2 s each on one shared H100.", "rev-vdW-DF2 relaxation of a slab in our DFT code, 10 runs (68 to 69 atoms): 33 to 183 s each on 16 vCPUs (AMD EPYC, Intel Xeon).", "rev-vdW-DF2 single point on a slab in our DFT code, with a search for lower electronic states, 4 runs (68 to 69 atoms): 19 to 253 s each on 16 vCPUs (AMD EPYC).", "a search for a fragment's poses with the learned potential PET-MAD (65 atoms): 41 s on 16 vCPUs (AMD EPYC).", "a search for a fragment's poses among spectators with the learned potential PET-MAD (69 atoms): 157 s on 16 vCPUs (Intel Xeon).", "r²SCAN+rVV10 single point on a slab in our DFT code, with a search for lower electronic states, 2 runs (68 to 69 atoms): 121 to 123 s each on 16 vCPUs (AMD EPYC).", "optB88-vdW single point on a slab in our DFT code, with a search for lower electronic states, 2 runs (68 to 69 atoms): 39 to 44 s each on 16 vCPUs (AMD EPYC).", "RPBE single point on a slab in our DFT code, with a search for lower electronic states, 2 runs (68 to 69 atoms): 31 to 77 s each on 16 vCPUs (AMD EPYC, Intel Xeon).", "rev-vdW-DF2 force constants of an adsorbate by finite differences in our DFT code (69 atoms): 98 s on 16 vCPUs (AMD EPYC)."]}